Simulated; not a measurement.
{"formula": "La3AmO7", "space_group": "Cmcm", "property": "orbital make-up of the electronic states", "method": {"name": "r²SCAN, with Löwdin's projections of the states", "program": "our DFT code", "known_error": "In our tests on 61 crystals, our DFT code and VASP agreed within 0.05 eV on a centre and 1 point on a share nine times in ten, but another choice of orbitals often changes a share by 10 to 60% of itself, and typically moves a centre by 0.1 eV, or by 0.3 for an early metal's d and 0.7 for a metal's p."}, "notes": ["Our DFT code projects the states on free atoms' orbitals, made orthogonal by Löwdin's method, and our own script averages over energy, so counts and shares are approximate.", "A shell's centre is the mean energy of the middle 80% of its filled states, over all its element's atoms, and its marks are the means around their 10% and 90% points. Its count includes its share of the bonds, so a formally empty shell has one too.", "What a shell has below the lowest energy that is counted, as in the 2s bands of N, O and F, is left out, so its count can be short.", "Energies are from the valence-band top, and states are counted down to −12 eV. A shell may have gaps between its marks, so its centre is a mean and needn't be a level. Weight in a distant band can pull a mark far out, and the centre too.", "In reality the 5f states of Am are much changed by spin–orbit coupling and by correlation, which are left out, so their figures are only a rough guide.", "The shares of the highest filled and the lowest empty state are means over any states that are degenerate with them. Those within 0.3 eV can differ, since a flatter band nearby can outweigh that state.", "The rest of the states lies in shells that aren't named, such as most elements' outer s, or in no orbital, as between the atoms. Most metals' empty p shells aren't projected on, so their neighbours' counts and shares take in part of that weight.", "The d shells of La and Am are wide enough to take in part of the neighbours' states, so their weight in the filled states can be too high.", "The f shell of La is empty in the free atom, so its count is mixed in from other states, and its weight in the filled states depends much on the projection.", "The remaining notes are on the crystal's structure and ground state.", "Nearly all the compounds of Am from which the hull is built are copies of like elements' compounds, so a missing competing phase is likelier than usual.", "A partly filled 5f shell has several states in r²SCAN, and a calculation can end in one that is up to 0.1 eV per atom above the lowest, with another gap and another ranking of the magnetic orders. In our tests against measurement, r²SCAN bound trivalent americium too weakly, by about 0.8 eV for each Am atom, and tetravalent by 0.4. So it can make americium divalent where it really isn't.", "r²SCAN puts the filled 5f levels of americium too high and the empty ones too low, so the real gap may be much wider than r²SCAN's, as it was by 1.5 to 2 eV in our tests of three dioxides.", "With spin–orbit coupling a gap in r²SCAN is usually too narrow, so it needn't be nearer the real one than the gap without.", "r²SCAN can choose the wrong magnetic order, or give one to a crystal that really has none."], "caution": "The crystal's structure or ground state is in some doubt; see the notes after the results.", "values": {"filled_shells": {"La 5d": {"electrons_per_atom": 1.1, "centre_eV": -2.61, "lower_mark_eV": -3.7, "upper_mark_eV": -1.4}, "La 4f": {"electrons_per_atom": 0.2, "centre_eV": -1.59, "lower_mark_eV": -2.9, "upper_mark_eV": -0.7}, "Am 6d": {"electrons_per_atom": 1.4, "centre_eV": -3.44, "lower_mark_eV": -4.2, "upper_mark_eV": -2.3}, "Am 5f": {"electrons_per_atom": 5.8, "centre_eV": -1.37, "lower_mark_eV": -3.0, "upper_mark_eV": -0.3}, "O 2p": {"electrons_per_atom": 4.7, "centre_eV": -2.28, "lower_mark_eV": -3.7, "upper_mark_eV": -1.0}}, "shares_within_0.3_eV_of_the_valence_band_top_percent": {"Am 5f": 56, "O 2p": 39, "La 5d": 2, "La 4f": 1, "the rest": 3}, "shares_within_0.3_eV_of_the_conduction_band_bottom_percent": {"Am 5f": 68, "O 2p": 25, "La 5d": 1, "Am 6d": 1, "La 4f": 1, "the rest": 4}, "shares_of_the_highest_filled_state_percent": {"Am 5f": 49, "O 2p": 46, "La 4f": 2, "the rest": 3}, "shares_of_the_lowest_empty_state_percent": {"Am 5f": 76, "O 2p": 18, "the rest": 5}, "other_spins_edge_below_the_valence_band_top_eV": 0.53, "other_spins_edge_above_the_conduction_band_bottom_eV": 1.78, "top_and_bottom_have_opposite_spins": false}, "structure": {"cell": {"a": 7.851, "b": 11.228, "c": 8.015}, "sites": [["La", "4a", 0, 0, 0], ["La", "8g", 0.2344, 0.265, 0.25], ["Am", "4b", 0, 0.5, 0], ["O", "4c", 0, 0.1343, 0.25], ["O", "4c", 0, 0.4224, 0.25], ["O", "4c", 0, 0.871, 0.25], ["O", "16h", 0.2014, 0.3774, 0.5267]], "relaxed_in": "r²SCAN", "starting_structure": "a guess, made by putting other elements into another crystal's structure, with its cell estimated from like compounds, by learned potentials and a fit to DFT's volumes"}, "ground_state": {"method": "r²SCAN", "program": "our DFT code", "energy_above_hull_meV_per_atom": 0, "magnetic_order": "ferromagnetic"}, "notes_on_the_results": {"notes": ["The remaining notes are on the crystal's structure and ground state.", "The ground state's moments on americium are the spins alone, without the orbital moments that spin–orbit coupling brings. The real moments on americium, and their order, may be quite different, or they may vanish."]}, "run_times": {"this_property": ["Our DFT code, r²SCAN single point with density of states (22 atoms, 100 k-points, 567-point k-mesh for the density of states, spin-polarised): 2.2 min on 16 vCPUs (Intel Xeon)."]}}